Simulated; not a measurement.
{"formula": "ZnIn14Sn", "space_group": "P4/mmm", "property": "relaxed structure and formation energy", "method": {"name": "r²SCAN", "program": "dft", "known_error": "On alloys and other crystals with few anions or none in our tests, it missed measured formation enthalpies by 0.05 eV per atom and volumes by 1.5% on average. Its competing phases and elements may have used any of our builds. Put on one zero, their energies agreed within 0.13 meV per atom in nine of ten, but about one magnetic run in fifty ended in another state."}, "notes": ["The hull is built from a list of measured and predicted phases of these elements, in the same method. Most of those were relaxed by a learned potential and then loosely by DFT, which in a few left the potential's cell as it was.", "The states at the Fermi level are averaged over about 0.1 eV.", "A label such as In1 counts that element's sites, in the structure's order.", "The formation energy is relative to hcp Zn, tetragonal In and grey Sn.", "Our list of phases has no other structure of this formula, so none was compared.", "r²SCAN puts grey tin, the reference for Sn, about 0.1 eV per atom too far below white tin, the metal (against the real difference in Mehl et al., arXiv:2010.07168). So a metal's formation energy can be about 0.1 eV too high for each Sn atom, as our fit to measured intermetallics also finds, with a wide scatter. That changes its energy above the hull only where elemental Sn is a competing phase."], "values": {"formation_energy_eV_per_atom": 0.044, "energy_above_hull_meV_per_atom": 61, "cohesive_energy_eV_per_atom": 2.35, "band_gap_eV": 0.0, "states_at_fermi_level_per_eV_per_atom": 0.43, "unenhanced_sommerfeld_coefficient_mJ_per_K2_per_mol_of_atoms": 1.02, "density_g_per_cm3": 7.23, "volume_Å3_per_atom": 25.71, "magnetic_order": "none", "formation_energy_with_spin_orbit_eV_per_atom": 0.045, "band_gap_with_spin_orbit_eV": 0.0, "states_at_fermi_level_with_spin_orbit_per_eV_per_atom": 0.44, "dimensions_of_bonding": 3, "is_polar": false, "nearest_neighbours_Å": {"Zn–In": 3.19, "In–In": 3.23, "In–Sn": 3.28}, "neighbours": {"Zn": "12 In (8 at 3.19 and 4 at 3.39 Å) [cuboctahedron]", "In1": "12 In (8 at 3.28 and 4 at 3.39 Å) [cuboctahedron]", "In2": "12 In (8 at 3.37 and 4 at 3.39 Å) [cuboctahedron]", "In3": "12 In (8 at 3.32 and 4 at 3.39 Å) [cuboctahedron]", "In4": "8 In at 3.23 Å, 2 Zn at 3.39 Å and 2 Sn at 3.39 Å [cuboctahedron]", "In5": "1 Zn at 3.19 Å, 10 In at 3.23 to 3.48 Å and 1 Sn at 3.28 Å [cuboctahedron]", "Sn": "12 In (8 at 3.28 and 4 at 3.39 Å) [cuboctahedron]"}, "lowest_mixture_of_other_formulas": [{"formula": "In", "space_group": "Cmce", "share_of_atoms": 0.875, "formation_energy_eV_per_atom": -0.019, "lies_below_the_elements_reference": true, "structure_is_by_analogy": true}, {"formula": "Sn", "share_of_atoms": 0.062}, {"formula": "Zn", "share_of_atoms": 0.062}], "energy_above_that_mixture_meV_per_atom": 61}, "structure": {"cell": {"a": 6.788, "c": 8.926}, "sites": [["Zn", "1a", 0, 0, 0], ["In", "1b", 0, 0, 0.5], ["In", "1d", 0.5, 0.5, 0.5], ["In", "2e", 0, 0.5, 0.5], ["In", "2f", 0, 0.5, 0], ["In", "8r", 0.2434, 0.2434, 0.2427], ["Sn", "1c", 0.5, 0.5, 0]], "relaxed_in": "r²SCAN", "before_relaxation": {"source": "a calculated one from the Alexandria database", "space_group": "P4/mmm", "cell": {"a": 7.085, "c": 8.485}, "sites": [["Zn", "1a", 0, 0, 0], ["In", "1b", 0, 0, 0.5], ["In", "1d", 0.5, 0.5, 0.5], ["In", "2e", 0, 0.5, 0.5], ["In", "2f", 0, 0.5, 0], ["In", "8r", 0.2432, 0.2432, 0.2435], ["Sn", "1c", 0.5, 0.5, 0]]}}, "notes_on_the_results": {"notes": ["DFT reaches this structure both by itself and after a learned potential has taken the relaxation's first steps. No distortion of lower symmetry was looked for, except any that an order of spins or orbitals brings, so the crystal may be unstable against one.", "The values with spin–orbit coupling rest on a further run, with no atom moved. All the others leave it out. The coupling's change in the states at the Fermi level is only rough, above all near a band's edge, since its tetrahedra aren't corrected for the bands' curvature.", "The relaxed crystal is itself among the listed phases, one from Alexandria.", "No moments survive from a start with parallel spins."]}, "run_times": {"relaxation_and_ground_state": ["The learned potential PET-MAD, first guess at the structure, which DFT may not use (16 atoms): 18 s on 4 vCPUs (AMD EPYC).", "r²SCAN single point, 4 runs (16 atoms): from 23 s (72 k-points, light settings) to 34 s (36 k-points, spin-polarised) on 4 vCPUs (Intel Xeon), summing to 2.0 min.", "r²SCAN relaxation, 3 runs (16 atoms): from 13 s (96 k-points, 8 steps) to 33 s (500 k-points, 8 steps) on 16 vCPUs, summing to 75 s.", "r²SCAN relaxation, 2 runs (16 atoms, 36 k-points): 21 s (3 steps) and 32 s (6 steps) on 4 vCPUs (Intel Xeon).", "r²SCAN single point with band energies (16 atoms, 96 k-points, bands at 78 k-points): 15 s on 16 vCPUs (AMD EPYC).", "r²SCAN single point with density of states (16 atoms, 54 k-points, 432-point k-mesh for the density of states): 9 s on 16 vCPUs (AMD EPYC).", "r²SCAN+SOC single point with density of states (16 atoms, 54 k-points, 432-point k-mesh for the density of states): 23 s on 16 vCPUs (AMD EPYC).", "Together these used 45 vCPU-minutes."]}}